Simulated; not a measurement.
{"formula": "PbBi2S4", "space_group": "Pnma", "property": "relaxed structure and ground state", "method": {"name": "rVV10", "program": "VASP 6.6.1", "in_general": "The crystal is relaxed with density functional theory in VASP, a plane-wave PAW code, using rVV10, a nonlocal van der Waals functional, with spin. DFT starts from a learned potential's guess (PET-MAD or PET-OMat) where that lies near the starting structure, and from the starting structure too where the guess goes far. A few collinear magnetic orders are tried wherever a moment survives, and the relaxation keeps the starting symmetry unless such an order lowers it. All this is at 0 K, for perfectly ordered crystals, without zero-point energy, spin–orbit coupling or a Hubbard U. VASP gives the energies, forces and stresses, and our own optimiser moves the atoms and the cell, with the stress corrected for the finite cutoff.", "caveats": ["Spin–orbit coupling, which is left out, may narrow or close this gap. In our tests on 266 insulators with bismuth, pooled over methods from PBE and r²SCAN to hybrids and G₀W₀, it took 0.45 eV off the gap in the median, and up to 1.7."]}, "values": {"volume_Å3_per_atom": 26.06, "density_g_per_cm3": 6.86, "formation_energy_eV_per_atom": -0.483, "band_gap_eV": 1.03, "least_direct_gap_eV": 1.1, "magnetic_order": "none"}, "structure": {"cell": {"a": 11.921, "b": 4.144, "c": 14.771}, "sites": [["Pb", "4c", 0.2474, 0.25, 0.1518], ["Bi", "4c", 0.0676, 0.25, 0.8908], ["Bi", "4c", 0.1017, 0.25, 0.4021], ["S", "4c", 0.0166, 0.25, 0.2134], ["S", "4c", 0.0552, 0.25, 0.5909], ["S", "4c", 0.263, 0.25, 0.7999], ["S", "4c", 0.3362, 0.25, 0.5126]], "relaxed_in": "rVV10", "starting_structure": "a measured one from the Crystallography Open Database", "before_relaxation": {"space_group": "Pnma", "cell": {"a": 11.802, "b": 4.076, "c": 14.569}, "sites": [["Pb", "4c", 0.2467, 0.25, 0.1526], ["Bi", "4c", 0.0681, 0.25, 0.8906], ["Bi", "4c", 0.1019, 0.25, 0.4053], ["S", "4c", 0.0174, 0.25, 0.2117], ["S", "4c", 0.0532, 0.25, 0.5931], ["S", "4c", 0.2587, 0.25, 0.7972], ["S", "4c", 0.3356, 0.25, 0.5161]]}}, "measured": ["Measured at an unlisted temperature: a = 11.802 Å, b = 4.076 Å and c = 14.569 Å (Olsen et al., Physics and Chemistry of Minerals, 2007; COD 9010916). The relaxed volume is 4.1% larger. In the measured cell, the relaxed fractional coordinates put every atom within 0.07 Å of its measured place."], "notes_on_the_results": {"notes": ["Relaxed PbBi₂S₄: space group Pnma, 28 atoms in the primitive cell, 26.06 Å³ per atom, 6.86 g/cm³", "Neighbours: Pb has 7 S at 2.90 to 3.26 Å [1 more S at 3.78 Å]. Bi1 has 6 S at 2.69 to 3.11 Å [BiS₆ octahedron, uneven bonds, angles 86 to 97°]. Bi2 has 7 S at 2.79 to 3.24 Å. S1 has 3 Bi (2 at 2.77 and 1 at 2.97 Å) and 1 Pb at 2.90 Å. S2 has 3 Bi (2 at 2.79 and 1 at 2.84 Å) and 2 Pb at 3.26 Å. S3 has 3 Bi (1 at 2.69 and 2 at 3.03 Å) and 2 Pb at 3.02 Å. S4 has 4 Bi (2 at 2.97, 1 at 3.11 and 1 at 3.24 Å) and 2 Pb at 3.08 Å.", "DFT ends in this structure both from the starting structure and from a learned potential's guess.", "Formation energy: −0.483 eV per atom, from fcc Pb (space group Fm-3m), rhombohedral Bi (space group R-3m) and orthorhombic S₈ (space group Fddd).", "Magnetism: no moments survive from a start with parallel spins.", "Band gap (rVV10): 1.03 eV, indirect, from a point near k = (0, 0.24, 0.5) to a point near k = (0.42, 0, 0). The least direct gap is 1.10 eV, at a point near k = (0.36, 0, 0). Spin–orbit coupling, which is left out, may narrow or close this gap. In our tests on 266 insulators with bismuth, pooled over methods from PBE and r²SCAN to hybrids and G₀W₀, it took 0.45 eV off the gap in the median, and up to 1.7. Here k is in the reciprocal axes of the conventional cell."]}, "run_times": {"this_calculation": ["The learned potential PET-MAD, first guess at the structure, which DFT may not use (28 atoms): 10 s on 4 vCPUs (AMD EPYC).", "VASP, rVV10 single point, 2 runs (28 atoms, 8 k-points, spin-polarised, light settings): 2.6 to 4.7 min each on 32 vCPUs.", "The learned potential PET-OMat, finite-difference Hessian to precondition DFT's relaxation, 3 runs (28 atoms): 10 to 15 s each on 4 vCPUs, summing to 38 s.", "VASP, rVV10 relaxation, 3 runs (28 atoms): from 7.8 min (6 k-points, 5 steps) to 14 min (8 k-points, 11 steps) on 32 vCPUs (AMD EPYC), summing to 32 min.", "VASP, rVV10 single point with band energies (28 atoms, 12 k-points, bands at 92 k-points): 28 min on 32 vCPUs (Intel Xeon).", "Together these used 36 vCPU-hours."]}}